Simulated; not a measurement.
{"formula": "CoSF", "space_group": "P2/m", "property": "electronic permittivity and Born charges", "method": {"name": "HSE06 perturbation theory, with the ions held, on the structure from r²SCAN, in its magnetic order", "program": "dft", "known_error": "In our tests of HSE06 on 15 magnetic insulators, beside four in which it gave no value or didn't finish, the electronic permittivity was typically 6% from the measured one, and no crystal's mean error was much over 10%, except in two compounds of Eu, whose values were 20 and 51% too high."}, "notes": ["The indices and the reflectance, at normal incidence, hold well below the gap and above the vibrations, and the polarisability is by Clausius and Mossotti's relation. A single permittivity is a mean over directions, and the single index and the reflectance follow from the mean electronic permittivity. The principal indices are listed lowest first, and the birefringence is their spread.", "Tensors have x along a and y in the plane of a and b, and a Born tensor is that of the atom at its site's listed position, with a row for each direction of the field. An element's sites are numbered in the structure's order.", "The structure's stability wasn't tested in HSE06.", "The remaining notes are on the crystal's structure and ground state.", "r²SCAN can choose the wrong magnetic order, or give one to a crystal that really has none."], "caution": "Some of these results are doubtful; see the notes after them.", "values": {"electronic_permittivity": 5.64, "refractive_index": 2.37, "principal_refractive_indices": [2.06, 2.401, 2.627], "birefringence": 0.567, "reflectance_below_the_gap": 0.166, "electronic_polarisability_Å3_per_formula_unit": 5.84, "electronic_permittivity_tensor": [[6.86, 0, -0.32], [0, 5.76, 0], [-0.32, 0, 4.28]], "born_charges_e": [{"site": "Co1", "mean": 2.17, "tensor": [[1.67, 0, -0.24], [0, 2.37, 0], [-0.03, 0, 2.47]]}, {"site": "Co2", "mean": 0.67, "tensor": [[0.63, 0, -0.06], [0, 0.63, 0], [0.16, 0, 0.74]]}, {"site": "S", "mean": -0.07, "tensor": [[-0.01, 0, 0.47], [0, -0.04, 0], [0.29, 0, -0.17]]}, {"site": "F", "mean": -1.34, "tensor": [[-1.14, 0, -0.31], [0, -1.46, 0], [-0.36, 0, -1.43]]}]}, "structure": {"cell": {"a": 4.422, "b": 3.245, "c": 5.65, "beta": 96.63}, "sites": [["Co", "1a", 0, 0, 0], ["Co", "1h", 0.5, 0.5, 0.5], ["S", "2m", 0.2066, 0, 0.6168], ["F", "2n", 0.2482, 0.5, 0.138]], "relaxed_in": "r²SCAN", "starting_structure": "a calculated one from the Open Quantum Materials Database"}, "ground_state": {"method": "r²SCAN", "program": "dft", "energy_above_hull_meV_per_atom": 137, "magnetic_order": "antiferromagnetic"}, "notes_on_the_results": {"notes": ["Where the gap without exact exchange is narrow or closed, as it is here, HSE06's electronic permittivity can be far off.", "The remaining notes are on the crystal's structure and ground state.", "Without a U, the gap in r²SCAN of a compound with moments on an open d shell can be several times too narrow."]}, "run_times": {"this_property": ["HSE06 single point (12 atoms, 48 k-points, spin-polarised): 27 s on 16 vCPUs (AMD EPYC).", "HSE06 DFPT permittivity and Born charges with their ground state (12 atoms, 48 k-points, further k-points of its own for the field's response, spin-polarised): 5.9 min on 32 vCPUs (AMD EPYC).", "Together these used 3.2 vCPU-hours."]}}